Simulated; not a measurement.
{"formula": "PtAg2Au4", "space_group": "C2/m", "property": "Bader charges", "method": {"name": "r²SCAN, with Bader's analysis of the density", "program": "our DFT code", "known_error": "In our tests on over 100 crystals, our DFT code's and VASP's mean charges of an element differed by 0.01 e in the median, and by about 0.3 e at most, in perchlorates, where our DFT code's match a calculation with all the electrons."}, "notes": ["A Bader charge is not an oxidation state: in a salt it's usually smaller, and in an alloy it also counts how the atoms share the space.", "Our own script averages the atoms' charges, and gives any maximum of the density on a bond between two like atoms of a non-metal or metalloid to those atoms.", "Electrons between the atoms, as in an electride, count as an atom's unless the density has a maximum there.", "The values leave out spin–orbit coupling."], "structure": {"cell": {"a": 14.3, "b": 2.813, "c": 6.91, "beta": 117.25}, "sites": [["Pt", "2a", 0, 0, 0], ["Ag", "4i", 0.2218, 0, 0.1674], ["Au", "4i", 0.0861, 0, 0.7168], ["Au", "4i", 0.3797, 0, 0.6134]], "relaxed_in": "r²SCAN", "starting_structure": "a calculated one from the Alexandria database"}, "values": {"mean_charges_e": {"Pt": -0.16, "Ag": 0.24, "Au": -0.08}, "mean_basin_volumes_Å3": {"Pt": 17.9, "Ag": 16.1, "Au": 18.3}}, "ground_state": {"method": "r²SCAN", "program": "our DFT code", "energy_above_hull_meV_per_atom": 78, "magnetic_order": "none"}, "run_times": {"this_property": ["Our DFT code, r²SCAN single point with Bader charges (7 atoms, 756 k-points): 18 s on 16 vCPUs (Intel Xeon)."]}}